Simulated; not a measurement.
{"formula": "C18H15NO3", "space_group": "P-1", "property": "orbital make-up of the electronic states", "method": {"name": "r²SCAN+rVV10, with Löwdin's projections of the states", "program": "our DFT code", "known_error": "In our tests on 61 crystals, our DFT code and VASP agreed within 0.05 eV on a centre and 1 point on a share nine times in ten, but another choice of orbitals often changes a share by 10 to 60% of itself, and typically moves a centre by 0.1 eV, or by 0.3 for an early metal's d and 0.7 for a metal's p."}, "notes": ["Our DFT code projects the states on free atoms' orbitals, made orthogonal by Löwdin's method, and our own script averages over energy, so counts and shares are approximate.", "A shell's centre is the mean energy of the middle 80% of its filled states, over all its element's atoms, and its marks are the means around their 10% and 90% points. Its count includes its share of the bonds, so a formally empty shell has one too.", "What a shell has below the lowest energy that is counted, as in the 2s bands of N, O and F, is left out, so its count can be short.", "Energies are from the valence-band top, and states are counted down to −12 eV. A shell may have gaps between its marks, so its centre is a mean and needn't be a level. Weight in a distant band can pull a mark far out, and the centre too.", "The shares of the highest filled and the lowest empty state are means over any states that are degenerate with them. Those within 0.3 eV can differ, since a flatter band nearby can outweigh that state.", "The rest of the states lies in shells that aren't named, such as most elements' outer s, or in no orbital, as between the atoms.", "The remaining notes are on the crystal's structure and ground state.", "In a crystal of molecules, the gap in r²SCAN+rVV10 was typically 35 to 45% narrower than by G₀W₀ in our tests."], "structure": {"cell": {"a": 8.133, "b": 9.344, "c": 9.897, "alpha": 81.45, "beta": 85.16, "gamma": 65.93}, "sites": [["C", "2i", 0.0186, 0.1434, 0.1163], ["C", "2i", 0.0189, 0.4487, 0.8171], ["C", "2i", 0.0456, 0.6463, 0.072], ["C", "2i", 0.0775, 0.2312, 0.0133], ["C", "2i", 0.1647, 0.8207, 0.8633], ["C", "2i", 0.1819, 0.3954, 0.5948], ["C", "2i", 0.2089, 0.5448, 0.5846], ["C", "2i", 0.2287, 0.6133, 0.0533], ["C", "2i", 0.2197, 0.1433, 0.5125], ["C", "2i", 0.2523, 0.2858, 0.4962], ["C", "2i", 0.2879, 0.6992, 0.9484], ["C", "2i", 0.2796, 0.8934, 0.4167], ["C", "2i", 0.3036, 0.0342, 0.4106], ["C", "2i", 0.3593, 0.7928, 0.3187], ["C", "2i", 0.3637, 0.3161, 0.3842], ["C", "2i", 0.4093, 0.0706, 0.3044], ["C", "2i", 0.4656, 0.8317, 0.2135], ["C", "2i", 0.4917, 0.9703, 0.2055], ["H", "2i", 0.0746, 0.2553, 0.6991], ["H", "2i", 0.091, 0.4377, 0.214], ["H", "2i", 0.1146, 0.0472, 0.1812], ["H", "2i", 0.1254, 0.4741, 0.8549], ["H", "2i", 0.1349, 0.6154, 0.665], ["H", "2i", 0.1653, 0.6136, 0.4855], ["H", "2i", 0.2204, 0.2056, 1], ["H", "2i", 0.2097, 0.8876, 0.7809], ["H", "2i", 0.1953, 0.8675, 0.499], ["H", "2i", 0.3239, 0.5212, 0.1223], ["H", "2i", 0.3516, 0.5208, 0.5894], ["H", "2i", 0.3412, 0.6837, 0.323], ["H", "2i", 0.4304, 0.6715, 0.932], ["H", "2i", 0.4251, 0.9976, 0.8743], ["H", "2i", 0.472, 0.2479, 0.863], ["O", "2i", 0.1248, 0.1094, 0.6075], ["O", "2i", 0.4027, 0.43, 0.3577], ["O", "2i", 0.4365, 0.2064, 0.2919], ["N", "2i", 0.0884, 0.3608, 0.7001]], "relaxed_in": "r²SCAN+rVV10", "starting_structure": "a measured one from the Crystallography Open Database"}, "values": {"filled_shells": {"C 2p": {"electrons_per_atom": 2.7, "centre_eV": -4.59, "lower_mark_eV": -9.1, "upper_mark_eV": -0.7}, "H 1s": {"electrons_per_atom": 0.7, "centre_eV": -5.3, "lower_mark_eV": -9.4, "upper_mark_eV": -2.5}, "O 2p": {"electrons_per_atom": 4.5, "centre_eV": -3.51, "lower_mark_eV": -7.9, "upper_mark_eV": -0.3}, "N 2p": {"electrons_per_atom": 3.5, "centre_eV": -5.33, "lower_mark_eV": -9.5, "upper_mark_eV": -0.5}}, "shares_within_0.3_eV_of_the_valence_band_top_percent": {"C 2p": 60, "O 2p": 25, "N 2p": 12, "H 1s": 2, "the rest": 1}, "shares_within_0.3_eV_of_the_conduction_band_bottom_percent": {"C 2p": 70, "O 2p": 12, "N 2p": 11, "H 1s": 4, "the rest": 4}, "shares_of_the_highest_filled_state_percent": {"C 2p": 59, "O 2p": 20, "N 2p": 18, "H 1s": 3, "the rest": 1}, "shares_of_the_lowest_empty_state_percent": {"C 2p": 66, "N 2p": 14, "O 2p": 13, "H 1s": 4, "the rest": 3}}, "ground_state": {"method": "r²SCAN+rVV10", "program": "our DFT code", "energy_above_hull_meV_per_atom": 183, "magnetic_order": "none"}, "run_times": {"this_property": ["Our DFT code, r²SCAN+rVV10 single point with density of states (74 atoms, 36 k-points, 336-point k-mesh for the density of states): 6.0 min on 16 vCPUs (Intel Xeon)."]}}